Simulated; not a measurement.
{"property": "hyperfine couplings of a paramagnetic defect, as ESR and ENDOR would see them", "host": "wurtzite GaN", "formula": "GaN", "defect": "Ca on a site of Ga next to Mn on a site of Ga", "symbol": "Ca_Ga–Mn_Ga", "charge": -1, "spin_S": "2", "method": "Every coupling is calculated by DFT, and not measured, in the plane-wave PAW program VASP 6.6.1 (a patched build), with the tensors as in Szász, Hornos, Marsman and Gali (Phys. Rev. B 88, 075202). Each is under its method's name: the screened hybrid HSE06; DD-PBE0, an unscreened hybrid with a share of 1/ε∞ = 0.184 of exact exchange (with ε∞ from r²SCAN in our DFT code); the meta-GGA r²SCAN; or the GGA PBEsol. With less exact exchange a trapped carrier tends to spread further. The cell has 156 sites, on r²SCAN's lattice from our DFT code, with the Γ point alone, a cutoff of 405 eV and the PAW files Ca_sv_GW, Ga_d_GW, Mn_pv and N. The starting structure and the spin came from an earlier search over sites, shapes and spins, in r²SCAN and HSE06 in our DFT code. HSE06 relaxed it at that spin, aiming at forces under 0.05 eV/Å. Each method was then made self-consistent at that one structure and spin, from HSE06's orbitals. To show the one k-point's error, which is probably smaller in the hybrids, PBEsol was also run on a 2×2×2 Monkhorst–Pack mesh. The contact term includes VASP's perturbative term for the core's polarisation at Mn and N, which VASP finds with a GGA's potential in every method. It leaves out the frozen core's polarisation at Ca and Ga. No zero-field splitting is given, since this method can't give one for spins on heavier atoms or on separate anions. The calculation is scalar-relativistic, with no spin–orbit coupling, and so has no g shift and no orbital term. It has no vibrations either. Nuclear spins, moments and abundances are from EasySpin's table, after Stone (IAEA INDC(NDS)-0658 and 0650).", "lab_check": "For transition-metal guests' own nuclei, the method missed its check against 28 measured couplings: HSE06's median error in a coupling's size was 39%, with 8 within 30%. DD-PBE0's was 39%, r²SCAN's 51% and PBEsol's 48%. Even the 16 d³ and d⁵ ions of V to Fe, which have little orbital moment, were all too small in size in HSE06, by 30 to 57%. The 5 d⁷ and d⁸ ions of Co, Ni and Cu, whose orbital term is left out, were all too large, by 15 to 216%. For nuclei other than transition-metal guests' own, the method passed its check against 73 measured couplings of 45 centres: HSE06's median error in a coupling's size was 7%, with 65 within 30%. DD-PBE0's was 7%, r²SCAN's 10% and PBEsol's 19%. HSE06's median error in 16 measured quadrupole couplings' sizes was 8%, and 58 of 71 centres had the point group of their source's model. Signs weren't checked, and many of the measured values were read from abstracts or from others' tables. Another 8 measured centres have no finished calculation.", "known_error": "In tests in HSE06 on a few centres, the largest coupling of the atom with the most spin changed by up to 7% in a cell twice as large (5 centres, in SiC, AlN, Si₃N₄ and HfO₂), by up to 3% with a higher cutoff and finer grids (9 centres), and by under 1% when relaxed further (10). In the first two of those tests, weaker couplings changed by up to 11% and 6%. All of those were at the Γ point. For five more centres in smaller cells of InGaZnO₄, In₂O₃ and ZnO, three of them at a mean-value point, the higher cutoff and finer grids changed none by over 4%. In narrower gaps the spin reaches further, and the errors are larger: for Se⁺ in Si, in PBEsol, 512 sites on a mesh changed the nearest Si's coupling by about 20%, and a weaker one by over a factor of two. Each PAW file was tested on a few small radicals or free ions, against all-electron X2C in PySCF in the same functional, with the coupling's operator by our own code. Each isotope below has VASP's error in a for the worst test with s-like spin, and for the worst with pure p or d spin, whose a comes from polarisation alone, where there was such a test. Those errors are percentages of the all-electron HSE06 value, and a positive one lies on the side away from zero. With p or d spin, much of r²SCAN's and PBEsol's difference from HSE06 in a is this error in the core's treatment, so b and the atoms' spins compare the functionals more fairly. The field gradients weren't tested in that way. Quadrupole couplings of B, Zn, Ga, Ge and In may be somewhat off. Searching 61 defects again, with three times the random moves, found a lower state at 7 of their 183 stable charges (4%).", "definitions": "Couplings are for H = S·A·I, with the state's whole spin S, and include the sign of the isotope's magnetic moment. The isotropic part a is the contact term. The axial part b is half of the dipolar principal value of largest size, so an axial tensor has a + 2b along its axis and a − b across it. At g = 2, 28.0 MHz splits a line by 1 mT. Vzz is the electric field gradient's principal value of largest size, and η is |Vxx − Vyy|/|Vzz|. In the methods other than HSE06, b and Vzz are from the principal values whose axes lie nearest to HSE06's. An atom's spin is the net spin, in electrons, of all the space that is nearer to it than to any other atom, so a vacancy's is shared among its neighbours. The parts by angular momentum are those within its PAW sphere, which misses much of a diffuse orbital and can take in some of a neighbour's. Places are in Å from the defect's middle. They and the axes are in the Cartesian frame of the primitive cell below. A small v is a vacancy.", "notes": ["Spin lies in the d shell of Mn. Except in high-spin d⁵ and octahedral d³, the missing orbital term can change its couplings by up to a factor of three, or even their sign."], "structure_in_HSE06": {"in_words": "One Mn lies on a 4-fold site of Ga, with 4 N at 1.87 to 2.04 Å. One Ca lies on a 4-fold site of Ga, with 4 N at 2.22 to 2.26 Å. Those two atoms are 3.15 Å apart.", "atoms_as_element_x_y_z_spin": ["Mn 0.80 -0.46 -1.28 3.80", "Ca -0.80 0.46 1.28 0.00", "N 1.06 -0.61 0.57 -0.05", "N 2.39 0.56 -1.86 0.03", "N 0.71 -2.35 -1.86 0.03", "N -0.90 0.52 -1.85 0.06", "N -2.67 -0.55 0.64 0.00", "N -0.86 2.58 0.64 0.00", "N -0.85 0.49 3.52 0.00"]}, "spin_on_all_atoms_by_element": {"HSE06": {"Ca": 0.0, "Ga": 0.1, "Mn": 3.8, "N": 0.1}, "DD-PBE0": {"Ca": 0.0, "Ga": 0.11, "Mn": 3.73, "N": 0.15}, "r²SCAN": {"Ca": 0.0, "Ga": 0.12, "Mn": 3.68, "N": 0.19}, "PBEsol": {"Ca": 0.01, "Ga": 0.16, "Mn": 3.5, "N": 0.33}, "PBEsol on the mesh": {"Ca": 0.01, "Ga": 0.16, "Mn": 3.5, "N": 0.33}}, "isotopes": {"⁵⁵Mn": {"I": "5/2", "γ/2π_MHz/T": 10.529, "Q_barn": 0.33, "natural_abundance_percent": 100.0, "tests_on_radicals": {"with pure d spin": {"all_electron_a_in_HSE06_MHz": -291, "VASP's_error_percent": {"HSE06": -9, "r²SCAN": 13, "PBEsol": 0}}}}, "⁴³Ca": {"I": "7/2", "γ/2π_MHz/T": -2.869, "Q_barn": -0.0408, "natural_abundance_percent": 0.135, "tests_on_radicals": {"with s-like spin": {"all_electron_a_in_HSE06_MHz": -299, "VASP's_error_percent": {"HSE06": 2, "r²SCAN": 3, "PBEsol": 3}}, "VASP's_error_in_b_in_HSE06_percent": -3}}, "⁶⁹Ga": {"I": "3/2", "γ/2π_MHz/T": 10.248, "Q_barn": 0.171, "natural_abundance_percent": 60.108, "tests_on_radicals": {"with s-like spin": {"all_electron_a_in_HSE06_MHz": 1783, "VASP's_error_percent": {"HSE06": -1, "r²SCAN": -3, "PBEsol": 0}}, "with pure p spin": {"all_electron_a_in_HSE06_MHz": -310, "VASP's_error_percent": {"HSE06": 22, "r²SCAN": 31, "PBEsol": 5}}, "VASP's_error_in_b_in_HSE06_percent": -2}}, "¹⁴N": {"I": "1", "γ/2π_MHz/T": 3.078, "Q_barn": 0.02044, "natural_abundance_percent": 99.632, "tests_on_radicals": {"with s-like spin": {"all_electron_a_in_HSE06_MHz": 127, "VASP's_error_percent": {"HSE06": 2, "r²SCAN": 13, "PBEsol": 5}}, "with pure p spin": {"all_electron_a_in_HSE06_MHz": 26.2, "VASP's_error_percent": {"HSE06": 6, "r²SCAN": 67, "PBEsol": 22}}, "VASP's_error_in_b_in_HSE06_percent": 3}}}, "about_the_shells": "No symmetry was imposed on the runs. The approximate point group has those of the crystal's operations that keep the nearby atoms within 0.07 Å (0.2 Å in a flexible network, if its bonds match), and the main spins and their couplings within 15%, in HSE06 or on a mesh if one was run. Spins and tensors are averaged over it, since the supercell and its k-point often have less symmetry than the defect. Where they split like nuclei by more than that, the group found is too low. A shell is the nuclei of one element that lie about as far from the defect's middle and whose principal values match within about 5% of the largest, by symmetry or by chance. Its values are their mean, and its place, neighbours and axis are those of one of them. Only the defect's own atoms, those with the most spin and the most strongly coupled are given, and none that lies nearly as close to the defect's image in the next cell. The values are for one frozen structure, whose spin can be gathered on fewer atoms than ESR finds. A real centre that hops or tunnels between like distortions shows their average, and one on another of the host's sites may differ.", "approximate_point_group": "Cs", "shells": [{"nucleus": "⁵⁵Mn", "count": 1, "role": "the defect's own and the one with the most spin in HSE06", "place_Å": "0.80 -0.46 -1.28", "neighbours": "4 N at 1.87 to 2.04 Å", "spin_on_each_atom": {"HSE06": 3.798, "DD-PBE0": 3.732, "r²SCAN": 3.682, "PBEsol": 3.504, "PBEsol on the mesh": 3.502}, "spin_in_its_sphere_in_HSE06": {"s": 0.025, "p": 0.054, "d": 3.631}, "isotropic_a_MHz": {"HSE06": -97.4, "DD-PBE0": -94.5, "r²SCAN": -68.7, "PBEsol": -81.6, "PBEsol on the mesh": -81.5}, "core's_part_of_a_in_HSE06_MHz": -234, "axial_b_MHz": {"HSE06": 19.4, "DD-PBE0": 19.1, "r²SCAN": 17.9, "PBEsol": 16.8, "PBEsol on the mesh": 16.8}, "principal_values_in_HSE06_MHz": [-136, -97.8, -58.5], "quadrupole_coupling_eQVzz/h_MHz": {"HSE06": 48.8, "DD-PBE0": 44.2, "r²SCAN": 39.2, "PBEsol": 27.6, "PBEsol on the mesh": 28.1}, "η_in_HSE06": 0.79}, {"nucleus": "⁴³Ca", "count": 1, "role": "the defect's own", "place_Å": "-0.80 0.46 1.28", "from_the_nearest_atom_with_the_most_spin_Å": 3.15, "neighbours": "4 N at 2.22 to 2.26 Å", "spin_on_each_atom": {"HSE06": 0.002, "DD-PBE0": 0.003, "r²SCAN": 0.004, "PBEsol": 0.008, "PBEsol on the mesh": 0.008}, "spin_in_its_sphere_in_HSE06": {"d": 0.002}, "isotropic_a_MHz": {"HSE06": -0.01, "DD-PBE0": -0.05, "r²SCAN": -0.04, "PBEsol": -0.24, "PBEsol on the mesh": -0.31}, "axial_b_MHz": {"HSE06": -0.17, "DD-PBE0": -0.16, "r²SCAN": -0.15, "PBEsol": -0.15, "PBEsol on the mesh": -0.15}, "principal_values_in_HSE06_MHz": [-0.34, 0.27, 0.06], "axis_of_b_in_HSE06": "-0.38 0.22 0.90", "quadrupole_coupling_eQVzz/h_MHz": {"HSE06": -0.84, "DD-PBE0": -0.84, "r²SCAN": -0.83, "PBEsol": -0.84, "PBEsol on the mesh": -0.86}, "η_in_HSE06": 0.07}, {"nucleus": "⁶⁹Ga", "count": 2, "place_Å": "2.42 0.48 1.35", "from_the_nearest_atom_with_the_most_spin_Å": 3.22, "neighbours": "4 N at 1.91 to 1.97 Å", "spin_on_each_atom": {"HSE06": 0.013, "DD-PBE0": 0.014, "r²SCAN": 0.016, "PBEsol": 0.019, "PBEsol on the mesh": 0.019}, "spin_in_its_sphere_in_HSE06": {"s": 0.005, "p": 0.01}, "isotropic_a_MHz": {"HSE06": 24.6, "DD-PBE0": 25.8, "r²SCAN": 30.4, "PBEsol": 32.6, "PBEsol on the mesh": 32.6}, "axial_b_MHz": {"HSE06": 1.58, "DD-PBE0": 1.67, "r²SCAN": 1.75, "PBEsol": 1.97, "PBEsol on the mesh": 1.95}, "principal_values_in_HSE06_MHz": [27.8, 23.3, 22.8], "axis_of_b_in_HSE06": "0.70 0.57 0.43", "quadrupole_coupling_eQVzz/h_MHz": {"HSE06": 9.98, "DD-PBE0": 9.91, "r²SCAN": 9.86, "PBEsol": 9.5, "PBEsol on the mesh": 9.5}, "η_in_HSE06": 0.94}, {"nucleus": "⁶⁹Ga", "count": 2, "place_Å": "2.34 2.36 -1.22", "from_the_nearest_atom_with_the_most_spin_Å": 3.21, "neighbours": "4 N at 1.92 to 1.96 Å", "spin_on_each_atom": {"HSE06": 0.012, "DD-PBE0": 0.012, "r²SCAN": 0.014, "PBEsol": 0.016, "PBEsol on the mesh": 0.017}, "spin_in_its_sphere_in_HSE06": {"s": 0.003, "p": 0.005, "d": 0.003}, "isotropic_a_MHz": {"HSE06": 14.3, "DD-PBE0": 15.3, "r²SCAN": 17.6, "PBEsol": 19.4, "PBEsol on the mesh": 20.8}, "axial_b_MHz": {"HSE06": 0.99, "DD-PBE0": 1.02, "r²SCAN": 1.05, "PBEsol": 1.11, "PBEsol on the mesh": 1.1}, "principal_values_in_HSE06_MHz": [16.3, 13.8, 12.9], "axis_of_b_in_HSE06": "0.02 0.94 0.33", "quadrupole_coupling_eQVzz/h_MHz": {"HSE06": -4.91, "DD-PBE0": -4.82, "r²SCAN": -4.73, "PBEsol": -4.47, "PBEsol on the mesh": -4.47}, "η_in_HSE06": 0.35}, {"nucleus": "⁶⁹Ga", "count": 2, "place_Å": "3.94 -0.41 -1.21", "from_the_nearest_atom_with_the_most_spin_Å": 3.14, "neighbours": "4 N at 1.94 to 1.95 Å", "spin_on_each_atom": {"HSE06": 0.009, "DD-PBE0": 0.009, "r²SCAN": 0.01, "PBEsol": 0.012, "PBEsol on the mesh": 0.013}, "spin_in_its_sphere_in_HSE06": {"s": 0.003, "p": 0.004, "d": 0.002}, "isotropic_a_MHz": {"HSE06": 13.5, "DD-PBE0": 14.4, "r²SCAN": 16.3, "PBEsol": 18.4, "PBEsol on the mesh": 18.9}, "axial_b_MHz": {"HSE06": 0.87, "DD-PBE0": 0.88, "r²SCAN": 0.87, "PBEsol": 0.94, "PBEsol on the mesh": 0.93}, "principal_values_in_HSE06_MHz": [15.2, 13.1, 12.2], "axis_of_b_in_HSE06": "0.90 -0.37 0.23", "quadrupole_coupling_eQVzz/h_MHz": {"HSE06": -4.26, "DD-PBE0": -4.17, "r²SCAN": -4.07, "PBEsol": -3.84, "PBEsol on the mesh": -3.87}, "η_in_HSE06": 0.69}, {"nucleus": "⁶⁹Ga", "count": 2, "place_Å": "-0.86 2.39 -1.25", "from_the_nearest_atom_with_the_most_spin_Å": 3.29, "neighbours": "4 N at 1.90 to 1.96 Å", "spin_on_each_atom": {"HSE06": 0.007, "DD-PBE0": 0.007, "r²SCAN": 0.008, "PBEsol": 0.01, "PBEsol on the mesh": 0.01}, "spin_in_its_sphere_in_HSE06": {"s": 0.002, "p": 0.003, "d": 0.002}, "isotropic_a_MHz": {"HSE06": 11.0, "DD-PBE0": 12.0, "r²SCAN": 13.8, "PBEsol": 15.7, "PBEsol on the mesh": 16.4}, "axial_b_MHz": {"HSE06": 0.71, "DD-PBE0": 0.73, "r²SCAN": 0.72, "PBEsol": 0.8, "PBEsol on the mesh": 0.79}, "principal_values_in_HSE06_MHz": [12.4, 10.6, 9.93], "axis_of_b_in_HSE06": "-0.26 0.93 0.28", "quadrupole_coupling_eQVzz/h_MHz": {"HSE06": -11.1, "DD-PBE0": -11.1, "r²SCAN": -10.7, "PBEsol": -10.7, "PBEsol on the mesh": -10.7}, "η_in_HSE06": 0.29}, {"nucleus": "⁶⁹Ga", "count": 2, "place_Å": "2.33 0.51 -3.81", "from_the_nearest_atom_with_the_most_spin_Å": 3.12, "neighbours": "4 N at 1.94 to 1.95 Å", "spin_on_each_atom": {"HSE06": 0.003, "DD-PBE0": 0.004, "r²SCAN": 0.004, "PBEsol": 0.006, "PBEsol on the mesh": 0.006}, "spin_in_its_sphere_in_HSE06": {"s": 0.002, "p": 0.001}, "isotropic_a_MHz": {"HSE06": 9.04, "DD-PBE0": 9.62, "r²SCAN": 11.1, "PBEsol": 12.0, "PBEsol on the mesh": 12.6}, "axial_b_MHz": {"HSE06": 0.7, "DD-PBE0": 0.7, "r²SCAN": 0.67, "PBEsol": 0.74, "PBEsol on the mesh": 0.74}, "principal_values_in_HSE06_MHz": [10.4, 8.47, 8.21], "axis_of_b_in_HSE06": "-0.43 -0.24 0.87", "quadrupole_coupling_eQVzz/h_MHz": {"HSE06": 2.03, "DD-PBE0": 2.12, "r²SCAN": 2.27, "PBEsol": 2.49, "PBEsol on the mesh": 2.59}, "η_in_HSE06": 0.91}, {"nucleus": "¹⁴N", "count": 1, "place_Å": "1.06 -0.61 0.57", "from_the_nearest_atom_with_the_most_spin_Å": 1.87, "neighbours": "1 Mn at 1.87 Å, 2 Ga at 1.91 Å and 1 Ca at 2.26 Å", "spin_on_each_atom": {"HSE06": -0.055, "DD-PBE0": -0.03, "r²SCAN": -0.017, "PBEsol": 0.039, "PBEsol on the mesh": 0.037}, "spin_in_its_sphere_in_HSE06": {"s": -0.004, "p": -0.06}, "isotropic_a_MHz": {"HSE06": -1.41, "DD-PBE0": -0.77, "r²SCAN": 0.26, "PBEsol": 0.81, "PBEsol on the mesh": 0.78}, "core's_part_of_a_in_HSE06_MHz": 0.99, "axial_b_MHz": {"HSE06": -2.07, "DD-PBE0": -1.89, "r²SCAN": -1.84, "PBEsol": -1.4, "PBEsol on the mesh": -1.41}, "principal_values_in_HSE06_MHz": [-5.55, 1.55, -0.24], "axis_of_b_in_HSE06": "-0.40 0.23 0.89", "quadrupole_coupling_eQVzz/h_MHz": {"HSE06": -2.27, "DD-PBE0": -2.19, "r²SCAN": -2.14, "PBEsol": -1.84, "PBEsol on the mesh": -1.85}, "η_in_HSE06": 0.25}], "agreement_between_methods": {"about": "Each is against HSE06. The overlap is 1 − Σ|s − s′|/Σ(|s| + |s′|) over all atoms, and is 1 where their spins are the same. The counts and the mean are over the shells above that have a principal value of 5 MHz or more in HSE06, and the mean is of the changes' sizes, in the principal value whose axis lies nearest to that of HSE06's largest.", "DD-PBE0": {"overlap_of_the_atoms'_spins": 0.98, "shells_with_the_same_sign_of_a": "7 of 7", "same_strongest_shell": true, "mean_change_in_the_largest_principal_value_percent": 7}, "r²SCAN": {"overlap_of_the_atoms'_spins": 0.97, "shells_with_the_same_sign_of_a": "6 of 7", "same_strongest_shell": true, "mean_change_in_the_largest_principal_value_percent": 24}, "PBEsol": {"overlap_of_the_atoms'_spins": 0.93, "shells_with_the_same_sign_of_a": "6 of 7", "same_strongest_shell": true, "mean_change_in_the_largest_principal_value_percent": 35}}, "host_crystal": {"space_group": "P6_3mc", "primitive_cell_Å": ["3.1839 0.0000 0.0000", "-1.5920 2.7574 0.0000", "0.0000 0.0000 5.1846"], "supercell_matrix": [[3, -1, 1], [-2, -3, 2], [1, -2, -2]], "nearest_image_Å": 12.6}, "run_times": ["a rough start in PBEsol or PBEsol+U, an HSE06 relaxation, and the couplings in HSE06 and then in the three other methods, and in PBEsol on a mesh, in VASP (156 atoms): 7,544 s on 32 vCPUs (AMD EPYC)."]}